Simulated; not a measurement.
{"formula": "PbCuP2O7", "space_group": "P2_1/c", "property": "relaxed structure and formation energy", "method": {"name": "r²SCAN", "program": "dft", "known_error": "On oxides and halides in our tests, it missed measured formation enthalpies by 0.07 eV per atom and volumes by 1% on average. Its competing phases and elements may have used any of our builds. Put on one zero, their energies agreed within 0.13 meV per atom in nine of ten, but about one magnetic run in fifty ended in another state."}, "notes": ["A learned potential took the relaxation's first steps, and DFT finished it. No distortion of lower symmetry was looked for, except any that an order of spins or orbitals brings, so the crystal may be unstable against one.", "The values with spin–orbit coupling rest on a further run, with no atom moved and the spins started along c. All the others leave it out. In our tests on four compounds of Pb, formation energies lay 0.12 eV per atom below measured enthalpies on average without the coupling, and 0.03 below with it.", "The hull is built from a list of measured and predicted phases of these elements, in the same method. Most of those were relaxed by a learned potential and then loosely by DFT, which in a few left the potential's cell as it was.", "In our tests the cohesive energies of 22 transition metals missed by 0.4 eV per atom on average, and a compound carries its elements' errors in proportion.", "Without spin–orbit coupling, which lowers free atoms of Tl, Pb, Bi and Po, the cohesive energy is too high.", "A label such as P1 counts that element's sites, in the structure's order.", "The formation energy is relative to fcc Pb, fcc Cu, black P (measured enthalpies usually start from red P or else from white P, which lies higher) and O₂ molecules.", "Our list of phases has no other structure of this formula, so none was compared.", "r²SCAN binds monovalent Cu in oxides too weakly against divalent Cu and the metal, by about 0.1 eV for each Cu atom in our test against measurement. So it makes Cu₂O unstable against CuO and Cu, though the real one is stable.", "r²SCAN can choose the wrong magnetic order, or give one to a crystal that really has none."], "caution": "Some of these results are doubtful; see the notes after them.", "structure": {"cell": {"a": 5.431, "b": 8.199, "c": 13.644, "beta": 112.89}, "sites": [["Pb", "4e", 0.0106, 0.1689, 0.2223], ["Cu", "4e", 0.3242, 0.6423, 0.6133], ["P", "4e", 0.3331, 0.1952, 0.0122], ["P", "4e", 0.4048, 0.0357, 0.6602], ["O", "4e", 0.1144, 0.1813, 0.9028], ["O", "4e", 0.1705, 0.0583, 0.6927], ["O", "4e", 0.2803, 0.0954, 0.0975], ["O", "4e", 0.328, 0.1159, 0.5456], ["O", "4e", 0.3412, 0.6213, 0.7632], ["O", "4e", 0.3825, 0.6633, 0.4814], ["O", "4e", 0.4748, 0.6413, 0.1507]], "relaxed_in": "r²SCAN", "before_relaxation": {"source": "a calculated one from the Materials Project", "space_group": "P2_1/c", "cell": {"a": 5.538, "b": 8.283, "c": 13.774, "beta": 112.83}, "sites": [["Pb", "4e", 0.0139, 0.1687, 0.2233], ["Cu", "4e", 0.3279, 0.6438, 0.6128], ["P", "4e", 0.3332, 0.1948, 0.0124], ["P", "4e", 0.4056, 0.0367, 0.6614], ["O", "4e", 0.1187, 0.1826, 0.903], ["O", "4e", 0.1746, 0.0579, 0.6946], ["O", "4e", 0.2804, 0.094, 0.0971], ["O", "4e", 0.3269, 0.1172, 0.547], ["O", "4e", 0.3415, 0.622, 0.7627], ["O", "4e", 0.3839, 0.6643, 0.4803], ["O", "4e", 0.4767, 0.6394, 0.1512]]}}, "values": {"formation_energy_eV_per_atom": -1.995, "energy_above_hull_meV_per_atom": 0, "cohesive_energy_eV_per_atom": 5.03, "band_gap_eV": 1.73, "gap_is_direct": false, "least_direct_gap_eV": 1.74, "density_g_per_cm3": 5.28, "volume_Å3_per_atom": 12.72, "magnetic_order": "antiferromagnetic", "kind_of_order_is_decided_in_this_method": true, "net_moment_μB_per_formula_unit": 0.0, "formation_energy_with_spin_orbit_eV_per_atom": -1.96, "band_gap_with_spin_orbit_eV": 1.71, "dimensions_of_bonding": 3, "is_polar": false, "nearest_neighbours_Å": {"P–O": 1.51, "Cu–O": 1.94, "Pb–O": 2.49}, "neighbours": {"Pb": "8 O at 2.49 to 2.90 Å [1 more O at 3.27 Å]", "Cu": "5 O (4 at 1.94 to 2.02 and 1 at 2.33 Å) [distorted CuO₅ square pyramid]", "P1 and P2": "4 O at 1.51 to 1.62 Å", "O1": "1 P at 1.51 Å, 1 Cu at 2.33 Å (P–O–Cu 119°) and 1 Pb at 2.61 Å", "O2": "1 P at 1.51 Å and 2 Pb at 2.49 and 2.58 Å", "O3, O6 and O7": "1 P at 1.52 to 1.54 Å, 1 Cu at 1.94 to 1.96 Å (P–O–Cu 119 to 144°) and 1 Pb at 2.66 to 2.77 Å", "O4": "2 P at 1.59 and 1.62 Å (130° apart)", "O5": "1 P at 1.54 Å, 1 Cu at 2.02 Å (P–O–Cu 114°) and 2 Pb at 2.63 and 2.90 Å"}, "shortest_distances_of_other_pairs_Å": {"Pb–Cu": 3.69}, "lowest_mixture_of_other_formulas": [{"formula": "Cu2P2O7", "space_group": "C2/c", "share_of_atoms": 0.5, "formation_energy_eV_per_atom": -1.811, "structure_is_from": "the Materials Project"}, {"formula": "Pb2P2O7", "space_group": "P-1", "share_of_atoms": 0.5, "formation_energy_eV_per_atom": -2.141, "structure_is_from": "the Materials Project"}], "energy_above_that_mixture_meV_per_atom": -19}, "notes_on_the_results": {"notes": ["The lowest orders that were compared lie within 1 meV per magnetic atom of each other, so in this method the crystal would order only below about 10 K, if at all, unless other pairs of spins couple more strongly.", "Through its 8 O, Pb shares edges with 2 Pb, 2 Cu and 1 P, and corners with 2 Cu and 6 P. Through its 5 O, Cu shares edges with 2 Pb, and corners with 2 Pb and 5 P. Through its 4 O, P1 shares corners with 3 Pb, 3 Cu and 1 P (P–O–P 130°). Through its 4 O, P2 shares an edge with 1 Pb, and corners with 3 Pb, 2 Cu and 1 P (P–O–P 130°).", "The relaxed crystal is itself among the listed phases, one from the Materials Project, and the Materials Project or the COD lists a sample in its space group.", "The band gap is indirect, from the zone-boundary point k = (0.5, 0.5, 0) to the zone-boundary point k = (0.5, 0, 0). The least direct gap lies at the zone-boundary point k = (0.5, 0, 0). Here k is in the reciprocal axes of the conventional cell.", "Without a U, the gap in r²SCAN of a compound with moments on an open d shell can be several times too narrow."]}, "run_times": {"relaxation_and_ground_state": ["The learned potential PET-MAD, first guess at the structure, which DFT may not use (44 atoms): 22 s on 4 vCPUs (AMD EPYC).", "r²SCAN single point, 21 runs: from 10 s (44 atoms, 24 k-points, light settings) to 93 s (44 atoms, 72 k-points, spin-polarised) on 16 vCPUs (AMD EPYC), summing to 10 min.", "r²SCAN relaxation (44 atoms, 24 k-points, spin-polarised, 8 steps): 43 s on 16 vCPUs (AMD EPYC).", "r²SCAN single point with band energies, 3 runs (44 atoms, spin-polarised): from 21 s (12 k-points, bands at 15 k-points) to 96 s (72 k-points, bands at 81 k-points) on 16 vCPUs (AMD EPYC), summing to 3.0 min.", "r²SCAN+SOC single point with band energies (44 atoms, 12 k-points, bands at 15 k-points): 84 s on 16 vCPUs (AMD EPYC).", "Together these used 4.2 vCPU-hours."]}}